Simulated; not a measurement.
{"formula": "Ca2RhAgC", "space_group": "P4/mmm", "property": "relaxed structure and formation energy", "method": {"name": "r²SCAN", "program": "dft", "known_error": "On alloys and other crystals with few anions or none in our tests, it missed measured formation enthalpies by 0.05 eV per atom and volumes by 1.5% on average. Its competing phases and elements may have used any of our builds. Put on one zero, their energies agreed within 0.13 meV per atom in nine of ten, but about one magnetic run in fifty ended in another state."}, "notes": ["A learned potential took the relaxation's first steps, and DFT finished it. No distortion of lower symmetry was looked for, except any that an order of spins or orbitals brings, so the crystal may be unstable against one.", "The hull is built from a list of measured and predicted phases of these elements, in the same method. Most of those were relaxed by a learned potential and then loosely by DFT, which in a few left the potential's cell as it was.", "In our tests the cohesive energies of 22 transition metals missed by 0.4 eV per atom on average, and a compound carries its elements' errors in proportion.", "The states at the Fermi level are averaged over about 0.1 eV.", "Our list of phases has no other structure of this formula, so none was compared."], "values": {"formation_energy_eV_per_atom": -0.263, "energy_above_hull_meV_per_atom": 87, "cohesive_energy_eV_per_atom": 4.28, "band_gap_eV": 0.0, "states_at_fermi_level_per_eV_per_atom": 0.33, "unenhanced_sommerfeld_coefficient_mJ_per_K2_per_mol_of_atoms": 0.79, "density_g_per_cm3": 4.99, "volume_Å3_per_atom": 20.16, "magnetic_order": "none", "dimensions_of_bonding": 3, "is_polar": false, "nearest_neighbours_Å": {"Rh–C": 1.91, "Ca–C": 2.57, "Ca–Ag": 3.2}, "neighbours": {"Ca": "2 C at 2.57 Å (180° apart), 4 Rh at 3.20 Å and 4 Ag at 3.20 Å", "Rh": "2 C at 1.91 Å (180° apart), 8 Ca at 3.20 Å and 4 Ag at 3.63 Å", "Ag": "8 Ca at 3.20 Å and 4 Rh at 3.63 Å", "C": "2 Rh at 1.91 Å (180° apart) and 4 Ca at 2.57 Å [CRh₂Ca₄ octahedron]"}, "shortest_distances_of_other_pairs_Å": {"Ca–Ca": 3.63, "Rh–Rh": 3.83, "Ag–Ag": 3.83}, "lowest_mixture_of_other_formulas": [{"formula": "Ca2RhC2", "space_group": "P-3m1", "share_of_atoms": 0.5, "formation_energy_eV_per_atom": -0.359, "structure_is_by_analogy": true}, {"formula": "CaAg", "space_group": "Pnma", "share_of_atoms": 0.2, "formation_energy_eV_per_atom": -0.308, "structure_is_by_analogy": true}, {"formula": "CaAg2", "space_group": "Imma", "share_of_atoms": 0.15, "formation_energy_eV_per_atom": -0.28, "structure_is_from": "the Materials Project"}, {"formula": "CaRh2", "space_group": "P6_3/mmc", "share_of_atoms": 0.15, "formation_energy_eV_per_atom": -0.448, "structure_is_by_analogy": true}], "energy_above_that_mixture_meV_per_atom": 87}, "structure": {"cell": {"a": 5.133, "c": 3.825}, "sites": [["Ca", "2e", 0, 0.5, 0.5], ["Rh", "1a", 0, 0, 0], ["Ag", "1c", 0.5, 0.5, 0], ["C", "1b", 0, 0, 0.5]], "relaxed_in": "r²SCAN", "before_relaxation": {"source": "a calculated one from the Alexandria database", "space_group": "P4/mmm", "cell": {"a": 5.164, "c": 3.864}, "sites": [["Ca", "2e", 0, 0.5, 0.5], ["Rh", "1a", 0, 0, 0], ["Ag", "1c", 0.5, 0.5, 0], ["C", "1b", 0, 0, 0.5]]}}, "notes_on_the_results": {"notes": ["The formation energy is relative to fcc Ca, fcc Rh, fcc Ag and graphite.", "The CaAg in the mixture lies 2 meV per atom below a measured form, which is in space group Cmcm (COD 1509163).", "No lower state came from starting with parallel or opposed spins."]}, "run_times": {"relaxation_and_ground_state": ["The learned potential PET-MAD, first guess at the structure, which DFT may not use (5 atoms): 18 s on 4 vCPUs (AMD EPYC).", "r²SCAN single point, 12 runs: from 6 s (5 atoms, 96 k-points, spin-polarised) to 22 s (10 atoms, 192 k-points, spin-polarised, light settings) on 4 vCPUs, summing to 2.1 min.", "r²SCAN relaxation (5 atoms, 350 k-points, 4 steps): 10 s on 4 vCPUs (Intel Xeon).", "r²SCAN single point with band energies (5 atoms, 432 k-points, bands at 213 k-points): 17 s on 4 vCPUs (AMD EPYC).", "Together these used 11 vCPU-minutes."]}}